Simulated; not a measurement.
{"formula": "Cr2Ni6Pt", "space_group": "C2/m", "property": "plasma frequency and Fermi velocity", "method": {"name": "r²SCAN", "program": "The DFT code and BoltzTraP2 26.3.1", "known_error": "In our tests on 28 metals, its plasma frequencies missed the measured ones by 13% in the median and were mostly too high, most of all in the magnets Fe and FeSn, at 1.7 and 2.6 times the measured."}, "notes": ["BoltzTraP2 interpolated the bands from 5715 irreducible k-points. The sums over the Fermi surface are at 300 K, without spin–orbit coupling. The plasma frequency is Drude's, unscreened. All electrons are taken to have one mean free path λ, which isn't calculated. Correlations that make electrons heavier are left out.", "These are the figures of the magnetic order that is given, and can change much with that order.", "The remaining notes are on the crystal's structure and ground state.", "r²SCAN puts the magnetic metals Cr, Fe and Co too low in energy beside many of their compounds, so one that has been made can seem unstable, most of all where that element is among its competing phases.", "r²SCAN can give a metal moments that are too large, or that the real one lacks, and can choose the wrong order."], "values": {"plasma_frequency_eV": 2.63, "rms_fermi_velocity_1e5_m_per_s": 1.65, "resistivity_times_mean_free_path_1e-16_ohm_m2": 13.3, "lowest_plasma_frequency_eV": 2.39, "highest_plasma_frequency_eV": 2.98, "resistivity_times_mean_free_path_along_best_axis_1e-16_ohm_m2": 11.0, "resistivity_times_mean_free_path_along_worst_axis_1e-16_ohm_m2": 15.5}, "structure": {"cell": {"a": 8.051, "b": 3.582, "c": 7.6, "beta": 108.75}, "sites": [["Cr", "4i", 0.324, 0, 0.7667], ["Ni", "4i", 0.0026, 0, 0.3409], ["Ni", "4i", 0.3369, 0, 0.4498], ["Ni", "4i", 0.3346, 0, 0.1196], ["Pt", "2a", 0, 0, 0]], "relaxed_in": "r²SCAN", "starting_structure": "a calculated one from the Alexandria database"}, "ground_state": {"method": "r²SCAN", "program": "dft", "energy_above_hull_meV_per_atom": 79, "magnetic_order": "antiferromagnetic"}, "notes_on_the_results": {"notes": ["The plasma frequency is 2.98 eV at 8° from c, 2.47 along b and 2.39 at 8° from the normal to the bc plane, with a root mean square of 2.63. On their own k-mesh, these sums have 1.12 states per eV and atom at the Fermi level.", "The resistivity times λ is 11.0 × 10⁻¹⁶ Ω m² at 9° from the normal to the ab plane, 14.1 along b and 15.5 at 9° from a, with a harmonic mean of 13.3."]}, "run_times": {"this_property": ["r²SCAN single point with band energies, 43 runs (18 atoms, 432 k-points, spin-polarised): from 64 s (bands at 104 k-points) to 1.9 min (bands at 272 k-points) on 16 vCPUs (AMD EPYC), summing to 64 min.", "BoltzTraP2, band interpolation and Boltzmann transport, 4 runs (18 atoms, 34 bands): from 7 s (104 irreducible k-points) to 23 s (1,976 irreducible k-points) on 4 vCPUs (AMD EPYC), summing to 47 s.", "BoltzTraP2, band interpolation and Boltzmann transport (18 atoms, 34 bands, 5,715 irreducible k-points): 93 s on 32 vCPUs (AMD EPYC).", "Together these used 18 vCPU-hours."]}}